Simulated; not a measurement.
{"formula": "CaSc2HfO6", "space_group": "R3", "property": "large polarons", "method": {"name": "r²SCAN, by Fröhlich's model and Feynman's solution of it, from the band masses, the Born charges and the vibrations at Γ", "program": "dft", "known_error": "In our tests on six simple semiconductors and halides, the electrons' coupling lay within 20% of the value that follows from measurements in five (listed by Devreese, arXiv:cond-mat/0004497) and was half of it in CuCl (whose measured phonon we took from memory), and holes, edges of d or f bands and compounds of Pb, Bi or Po weren't tested."}, "notes": ["Spin–orbit coupling is left out. Where an edge is made of the levels of Hf, other than s levels, it can change that carrier's mass severalfold, and the other values change with the mass.", "Masses are in electron masses, at the polar phonons' energy from each band edge, and α is the Fröhlich coupling. The model leaves out short-range forces, which can trap a carrier whatever its α.", "Here k is in the reciprocal vectors of the cell that is given.", "The remaining notes are on the crystal's structure and ground state.", "The gap in r²SCAN is typically 20 to 30% too narrow, by our tests."], "values": {"electron_frohlich_coupling": 5.19, "electron_polaron_binding_meV": 455, "electron_polaron_mass_m_e": null, "hole_frohlich_coupling": 4.37, "hole_polaron_binding_meV": 379, "hole_polaron_mass_m_e": null, "mean_longitudinal_polar_phonon_meV": 81}, "structure": {"cell": {"a": 5.46, "c": 14.464}, "sites": [["Ca", "3a", 0, 0, 0], ["Sc", "3a", 0, 0, 0.2195], ["Sc", "3a", 0, 0, 0.7226], ["Hf", "3a", 0, 0, 0.5134], ["O", "9b", 0.02, 0.3501, 0.7888], ["O", "9b", 0.0764, 0.712, 0.2829]], "relaxed_in": "r²SCAN", "starting_structure": "a calculated one from the Alexandria database"}, "ground_state": {"method": "r²SCAN", "program": "dft", "energy_above_hull_meV_per_atom": 49, "magnetic_order": "none"}, "notes_on_the_results": {"notes": ["ε∞ is 4.09 and ε₀ is 16.7, and 1/ε∞ − 1/ε₀, as a mean over directions, is 0.185. The longitudinal polar modes that screen most lie at about 82 meV.", "Electrons, at a point near k = (0.19, 0.36, 0): the conductivity mass is 4.3, and α uses ⟨√m⟩² = 4.6. Summed over the polar modes, α is 5.19, and with a mean phonon of 81 meV the length √(ħ/2mω) is 3.2 Å. The polaron is bound by 455 meV, and its mass is 22. With the band's anisotropy, the coupling adds to the polaron's mass, to first order, as α = 6.08 would in a round band. By direction and band, the masses run from about 2.2 to 11 or more, so one mass stands for them only roughly. The polaron's mass counts as no value, since at so strong a coupling it rises steeply with any error in α, and the carrier may trap itself. Another valley at Γ, 0.09 eV further from the gap, is left out.", "Holes, at the zone-boundary point k = (0.5, 0, 0.5): the conductivity mass is 3.7, and α uses ⟨√m⟩² = 3.3. Summed over the polar modes, α is 4.37, and with a mean phonon of 81 meV the length √(ħ/2mω) is 3.8 Å. The polaron is bound by 379 meV, and its mass is 14. With the band's anisotropy, the coupling adds to the polaron's mass, to first order, as α = 5.38 would in a round band. By direction and band, the masses run from about 1.7 to 11 or more, so one mass stands for them only roughly. So heavy a carrier, with so short a length, may really be a small polaron, which this model doesn't describe. Many carriers would lie further from the edge than the band was followed, so the conductivity mass and the polaron's mass are rough. The band is no ellipsoid, and by a rough estimate its warping could change the polaron's mass by over a fifth. So the polaron's mass counts as no value.", "Each band within 0.12 eV of an edge is calculated out to 0.4 Å⁻¹ from it, and interpolated smoothly between the calculated directions. The conductivity mass is from the carriers' mean squared speed in those bands, by Boltzmann's weights. Their kT is set to two fifths of the phonons' energy, so that a parabolic band's current would be carried at that energy.", "For the coupling and the range of masses, a band is taken as a parabola in each direction, which understates α and the polaron's mass where it flattens further out. Where it doesn't reach the phonons' energy, the parabola is fitted where it comes nearest to that, and is rough. In the coupling, a split-off band counts by its Boltzmann factor at 300 K, or is left out if it's over 0.04 eV away and flat in some direction. A polaron's mass is the conductivity mass times the factor that Feynman's whole solution gives for the ellipsoid that best fits its band."]}, "run_times": {"this_property": ["r²SCAN DFPT Γ-point phonons, permittivity and Born charges with their ground state (10 atoms, 98 k-points, further k-points of its own for the field's response): 53 s on 16 vCPUs (Intel Xeon).", "r²SCAN single point with band energies, 2 runs (10 atoms, 98 k-points): 7 s (bands at 189 k-points) and 26 s (bands at 393 k-points) on 16 vCPUs.", "r²SCAN single point with band energies, 4 runs (10 atoms, 98 k-points): from 9 s (bands at 1 k-point) to 9 s (bands at 3 k-points) on 4 vCPUs (Intel Xeon), summing to 36 s.", "r²SCAN single point with band energies (10 atoms, 98 k-points, bands at 190 k-points): 83 s on 4 vCPUs (Intel Xeon).", "Together these used 31 vCPU-minutes."]}}